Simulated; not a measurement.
{"formula": "TlAuVCl6", "space_group": "P1", "property": "relaxed structure and formation energy", "method": {"name": "r²SCAN+U+rVV10 (U = 1 eV on V)", "program": "our DFT code", "known_error": "On oxides and halides with a U in our tests, it missed measured formation enthalpies by 0.03 eV per atom and volumes by 2% on average. Its competing phases and elements may have used any of our builds. Put on one zero, their energies agreed within 0.13 meV per atom in nine of ten, but about one magnetic run in fifty ended in another state."}, "notes": ["A learned potential took the relaxation's first steps, and DFT finished it. No distortion of lower symmetry was looked for, except any that an order of spins or orbitals brings, so the crystal may be unstable against one.", "The values with spin–orbit coupling rest on a further run, with no atom moved and the spins started along c. All the others leave it out. In our tests on six compounds, our DFT code and VASP differed by 0.01 eV per atom on average in the coupling's effect on the formation energy.", "The hull is built from a list of measured and predicted phases of these elements, in the same method. Most of those were relaxed by a learned potential and then loosely by DFT, which in a few left the potential's cell as it was.", "The energies of the metals with a U, and of O₂, F₂ and Cl₂, each have a shift that is fitted to measured formation enthalpies.", "A label such as Cl1 counts that element's sites, in the structure's order.", "The formation energy is relative to hcp Tl, fcc Au, V's fitted energy and Cl₂'s fitted energy.", "Our list of phases has no other structure of this formula, so none was compared.", "In our tests on five chlorides and bromides, the gap in r²SCAN with a U was up to 1.5 eV too narrow.", "r²SCAN+U+rVV10 can choose the wrong magnetic order, or give one to a crystal that really has none.", "A U can give moments to a compound with one d electron that really has none, as it does the metal SrVO₃, and VO₂, whose ions really pair."], "caution": "Some of these results are doubtful; see the notes after them.", "values": {"formation_energy_eV_per_atom": -0.972, "energy_above_hull_meV_per_atom": 106, "band_gap_eV": 0.75, "gap_is_direct": false, "least_direct_gap_eV": 0.91, "density_g_per_cm3": 4.64, "volume_Å3_per_atom": 26.43, "magnetic_order": "ferromagnetic", "kind_of_order_is_decided_in_this_method": false, "net_moment_μB_per_formula_unit": 1.0, "formation_energy_with_spin_orbit_eV_per_atom": -0.947, "band_gap_with_spin_orbit_eV": 0.66, "dimensions_of_bonding": 3, "is_polar": true, "nearest_neighbours_Å": {"V–Cl": 2.22, "Au–Cl": 2.29, "Tl–Cl": 3.05}, "neighbours": {"Tl": "5 Cl at 3.05 to 3.36 Å and 1 Au at 3.06 Å [3 more Cl at 3.74 to 3.84 Å]", "Au": "3 Cl (1 at 2.29, 1 at 2.30 and 1 at 3.03 Å, the nearest two 173° apart) and 1 Tl at 3.06 Å [AuCl₃, flat, with angles of 88, 89 and 173°; 1 more Cl at 3.35 Å]", "V": "6 Cl at 2.22 to 2.57 Å [VCl₆ octahedron, uneven bonds, angles 81 to 99°]", "Cl1": "1 Au at 2.29 Å and 1 V at 2.57 Å (Au–Cl–V 114°)", "Cl2 and Cl3": "1 V at 2.22 to 2.24 Å and 1 Tl at 3.05 to 3.06 Å (V–Cl–Tl 98 to 121°)", "Cl4": "1 V at 2.22 Å and 1 Au at 3.03 Å (V–Cl–Au 126°)", "Cl5": "1 Au at 2.30 Å, 1 V at 2.53 Å (Au–Cl–V 127°) and 1 Tl at 3.11 Å", "Cl6": "1 V at 2.27 Å and 2 Tl at 3.21 and 3.36 Å"}, "lowest_mixture_of_other_formulas": [{"formula": "TlAuCl4", "space_group": "C2/c", "share_of_atoms": 0.444, "formation_energy_eV_per_atom": -0.719, "structure_is_from": "the Materials Project"}, {"formula": "VCl3", "space_group": "P-1", "share_of_atoms": 0.346, "formation_energy_eV_per_atom": -1.498, "structure_is_from": "the Materials Project"}, {"formula": "Tl3V2Cl9", "space_group": "P6_3/mmc", "share_of_atoms": 0.173, "formation_energy_eV_per_atom": -1.391, "structure_is_by_analogy": true}, {"formula": "Au", "share_of_atoms": 0.037}], "energy_above_that_mixture_meV_per_atom": 106}, "structure": {"cell": {"a": 6.495, "b": 6.685, "c": 6.775, "alpha": 122.1, "beta": 99.35, "gamma": 97.19}, "sites": [["Tl", "1a", 0, 0, 0], ["Au", "1a", 0.0928, 0.277, 0.7688], ["V", "1a", 0.655, 0.5592, 0.2996], ["Cl", "1a", 0.306, 0.6216, 0.1235], ["Cl", "1a", 0.4883, 0.1929, 0.2044], ["Cl", "1a", 0.5533, 0.773, 0.6363], ["Cl", "1a", 0.7001, 0.4263, -0.0642], ["Cl", "1a", 0.8622, 0.9644, 0.4019], ["Cl", "1a", 0.9742, 0.5369, 0.4722]], "relaxed_in": "r²SCAN+U+rVV10 (U = 1 eV on V)", "before_relaxation": {"source": "a calculated one from the Alexandria database", "space_group": "P1", "cell": {"a": 6.931, "b": 7.227, "c": 7.26, "alpha": 117.15, "beta": 102.8, "gamma": 103.53}, "sites": [["Tl", "1a", 0, 0, 0], ["Au", "1a", 0.1471, 0.1921, 0.7239], ["V", "1a", 0.6835, 0.5113, 0.3327], ["Cl", "1a", 0.3605, 0.5118, 0.0696], ["Cl", "1a", 0.4894, 0.1905, 0.2887], ["Cl", "1a", 0.5777, 0.7421, 0.5816], ["Cl", "1a", 0.7616, 0.3594, 0.0293], ["Cl", "1a", 0.9211, 0.8876, 0.372], ["Cl", "1a", 0.9786, 0.5604, 0.5839]]}}, "notes_on_the_results": {"notes": ["The crystal's relaxation moved far from the starting structure.", "Through its 5 Cl, Tl shares an edge with 1 V, and corners with 2 Tl (Tl–Cl–Tl 166°), 1 Au and 3 V. Through its 3 Cl, Au shares corners with 1 Tl and 3 V. Through its 6 Cl, V shares an edge with 1 Tl, and corners with 3 Tl and 3 Au.", "The magnetic order is undecided, since the lowest states are too close to rank with confidence.", "The gap depends on the order: in r²SCAN+U+rVV10 and on the same k-points, another state, with opposed spins and no net moment, has a gap that is 0.16 eV wider.", "Occupations of the d shells' natural orbitals, out of 1 for each spin, with U = 1 eV on V: V, majority 0.99, 0.42, 0.34, 0.31, 0.25 and minority 0.34, 0.29, 0.19, 0.17, 0.10.", "The electrons with a U may settle in several states, and this is the lowest that a search found in this cell.", "The band gap is indirect, from a point near k = (−0.57, 0.15, 0.36) to a point near k = (0.01, 0.19, −0.23). Both edges of the gap belong to the majority spin. The least direct gap within one spin lies at the zone-boundary point k = (0.5, 0, −0.5). Here k is in the reciprocal axes of the conventional cell."]}, "run_times": {"relaxation_and_ground_state": ["The learned potential PET-OMat, first guess at the structure, which DFT may not use (9 atoms): 9 s on 4 vCPUs (Intel Xeon).", "Our DFT code, r²SCAN+U+rVV10 single point, 4 runs (9 atoms, spin-polarised): from 20 s (3×3×3 k-mesh, light settings) to 52 s (36 k-points) on 4 vCPUs (Intel Xeon), summing to 2.1 min.", "Our DFT code, r²SCAN+U+rVV10 single point, 23 runs: from 7 s (9 atoms, 100 k-points, light settings) to 63 s (18 atoms, 50 k-points, spin-polarised, light settings) on 16 vCPUs (Intel Xeon), summing to 12 min.", "Our DFT code, r²SCAN+U+rVV10 search for the lowest filling of the orbitals, 2 runs (9 atoms, spin-polarised, light settings): 55 s (18 k-points) and 1.8 min (8 k-points) on 4 vCPUs (Intel Xeon).", "Our DFT code, r²SCAN+U+rVV10 relaxation, 5 runs (spin-polarised): from 21 s (9 atoms, 100 k-points, 2 steps) to 63 s (18 atoms, 90 k-points, 2 steps) on 16 vCPUs (Intel Xeon), summing to 3.6 min.", "Our DFT code, r²SCAN+U+rVV10 single point with band energies, 4 runs (9 atoms, spin-polarised): from 20 s (4×4×4 k-mesh, bands at 22 k-points) to 50 s (180 k-points, bands at 318 k-points) on 16 vCPUs (Intel Xeon), summing to 2.3 min.", "Our DFT code, r²SCAN+U+rVV10+SOC single point with band energies (9 atoms, 4×4×4 k-mesh, bands at 22 k-points): 49 s on 16 vCPUs (Intel Xeon).", "Together these used 5.3 vCPU-hours."]}}